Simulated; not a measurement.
{"formula": "Na3NpO4(OH)2", "space_group": "Fdd2", "property": "orbital make-up of the electronic states", "method": {"name": "r²SCAN, with Löwdin's projections of the states", "program": "our DFT code", "known_error": "In our tests on 61 crystals, our DFT code and VASP agreed within 0.05 eV on a centre and 1 point on a share nine times in ten, but another choice of orbitals often changes a share by 10 to 60% of itself, and typically moves a centre by 0.1 eV, or by 0.3 for an early metal's d and 0.7 for a metal's p."}, "notes": ["Our DFT code projects the states on free atoms' orbitals, made orthogonal by Löwdin's method, and our own script averages over energy, so counts and shares are approximate.", "A shell's centre is the mean energy of the middle 80% of its filled states, over all its element's atoms, and its marks are the means around their 10% and 90% points. Its count includes its share of the bonds, so a formally empty shell has one too.", "What a shell has below the lowest energy that is counted, as in the 2s bands of N, O and F, is left out, so its count can be short.", "Energies are from the valence-band top, and states are counted down to −12 eV. A shell may have gaps between its marks, so its centre is a mean and needn't be a level. Weight in a distant band can pull a mark far out, and the centre too.", "In reality the 5f states of Np are much changed by spin–orbit coupling and by correlation, which are left out, so their figures are only a rough guide.", "The shares of the highest filled and the lowest empty state are means over any states that are degenerate with them. Those within 0.3 eV can differ, since a flatter band nearby can outweigh that state.", "The rest of the states lies in shells that aren't named, such as most elements' outer s, or in no orbital, as between the atoms. Most metals' empty p shells aren't projected on, so their neighbours' counts and shares take in part of that weight.", "The d shell of Np is wide enough to take in part of the neighbours' states, so its weight in the filled states can be too high.", "The remaining notes are on the crystal's structure and ground state.", "Where empty 5f levels set the gap, that in r²SCAN can be far narrower than a hybrid functional's, and we haven't tested it against measurement.", "With spin–orbit coupling a gap in r²SCAN is usually too narrow, so it needn't be nearer the real one than the gap without."], "values": {"filled_shells": {"Np 6d": {"electrons_per_atom": 1.8, "centre_eV": -3.03, "lower_mark_eV": -4.4, "upper_mark_eV": -2.1}, "Np 5f": {"electrons_per_atom": 3.6, "centre_eV": -1.69, "lower_mark_eV": -2.8, "upper_mark_eV": -0.2}, "O 2p": {"electrons_per_atom": 4.7, "centre_eV": -1.88, "lower_mark_eV": -4.1, "upper_mark_eV": -0.3}, "H 1s": {"electrons_per_atom": 0.3, "centre_eV": -4.77, "lower_mark_eV": -5.0, "upper_mark_eV": -3.9}}, "shares_within_0.3_eV_of_the_valence_band_top_percent": {"O 2p": 74, "Np 5f": 18, "the rest": 8}, "shares_within_0.3_eV_of_the_conduction_band_bottom_percent": {"Np 5f": 100}, "shares_of_the_highest_filled_state_percent": {"O 2p": 78, "Np 5f": 15, "the rest": 7}, "shares_of_the_lowest_empty_state_percent": {"Np 5f": 100}}, "structure": {"cell": {"a": 5.927, "b": 20.072, "c": 10.211}, "sites": [["Na", "8a", 0, 0, 0], ["Na", "16b", 0.0042, 0.0911, 0.3422], ["Np", "8a", 0, 0, 0.6656], ["O", "16b", 0.0579, 0.3205, 0.402], ["O", "16b", 0.1054, 0.3027, 0.7851], ["O", "16b", 0.1094, 0.3022, 0.0482], ["H", "16b", 0.0065, 0.3624, 0.3651]], "relaxed_in": "r²SCAN", "starting_structure": "a measured one from the Crystallography Open Database"}, "ground_state": {"method": "r²SCAN", "program": "our DFT code", "energy_above_hull_meV_per_atom": 5, "magnetic_order": "none"}, "run_times": {"this_property": ["Our DFT code, r²SCAN single point with density of states (24 atoms, 5×5×5 k-mesh, 11×11×11 k-mesh for the density of states): 75 s on 16 vCPUs (AMD EPYC)."]}}